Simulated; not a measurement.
{"formula": "Y2Zr3Ni4", "space_group": "P2_1/c", "property": "plasma frequency and Fermi velocity", "method": {"name": "r²SCAN", "program": "The DFT code and BoltzTraP2 26.3.1", "known_error": "In our tests on 28 metals, its plasma frequencies missed the measured ones by 13% in the median and were mostly too high, most of all in the magnets Fe and FeSn, at 1.7 and 2.6 times the measured."}, "notes": ["BoltzTraP2 interpolated the bands from 1298 irreducible k-points. The sums over the Fermi surface are at 300 K, without spin–orbit coupling. The plasma frequency is Drude's, unscreened. All electrons are taken to have one mean free path λ, which isn't calculated. Correlations that make electrons heavier are left out."], "structure": {"cell": {"a": 6.784, "b": 6.865, "c": 7.818, "beta": 110.1}, "sites": [["Y", "4e", 0.3019, 0.167, 0.4047], ["Zr", "2a", 0, 0, 0], ["Zr", "4e", 0.2577, 0.6472, 0.2478], ["Ni", "4e", 0.0213, 0.6377, 0.8931], ["Ni", "4e", 0.397, 0.5514, 0.603]], "relaxed_in": "r²SCAN", "starting_structure": "a calculated one from the Alexandria database"}, "values": {"plasma_frequency_eV": 1.98, "rms_fermi_velocity_1e5_m_per_s": 1.82, "resistivity_times_mean_free_path_1e-16_ohm_m2": 24.4, "lowest_plasma_frequency_eV": 1.56, "highest_plasma_frequency_eV": 2.23, "resistivity_times_mean_free_path_along_best_axis_1e-16_ohm_m2": 20.7, "resistivity_times_mean_free_path_along_worst_axis_1e-16_ohm_m2": 36.4}, "ground_state": {"method": "r²SCAN", "program": "dft", "energy_above_hull_meV_per_atom": 49, "magnetic_order": "none"}, "notes_on_the_results": {"notes": ["The plasma frequency is 2.23 eV along b, 2.09 at 3° from the normal to the bc plane and 1.56 at 3° from c, with a root mean square of 1.98. On their own k-mesh, these sums have 0.87 states per eV and atom at the Fermi level.", "The resistivity times λ is 20.7 × 10⁻¹⁶ Ω m² along b, 21.3 at 4° from the normal to the bc plane and 36.4 at 4° from c, with a harmonic mean of 24.4."]}, "run_times": {"this_property": ["r²SCAN single point with band energies, 8 runs (18 atoms, 150 k-points): from 31 s (bands at 66 k-points) to 1.8 min (bands at 473 k-points) on 16 vCPUs (Intel Xeon), summing to 9.4 min.", "BoltzTraP2, band interpolation and Boltzmann transport, 4 runs (18 atoms, 9 bands): from 2 s (66 irreducible k-points) to 11 s (1,298 irreducible k-points) on 4 vCPUs (AMD EPYC), summing to 18 s.", "Together these used 2.5 vCPU-hours."]}}